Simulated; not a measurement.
{"formula": "MgNi2Al", "space_group": "Fm-3m", "property": "orbital make-up of the electronic states", "method": {"name": "r²SCAN, with Löwdin's projections of the states", "program": "our DFT code", "known_error": "In our tests on 61 crystals, our DFT code and VASP agreed within 0.05 eV on a centre and 1 point on a share nine times in ten, but another choice of orbitals often changes a share by 10 to 60% of itself, and typically moves a centre by 0.1 eV, or by 0.3 for an early metal's d and 0.7 for a metal's p."}, "notes": ["Our DFT code projects the states on free atoms' orbitals, made orthogonal by Löwdin's method, and our own script averages over energy, so counts and shares are approximate.", "A shell's centre is the mean energy of the middle 80% of its filled states, over all its element's atoms, and its marks are the means around their 10% and 90% points. Its count includes its share of the bonds, so a formally empty shell has one too.", "Energies are from the Fermi level, and states are counted down to −12 eV, or −17 for Al 3p. A shell may have gaps between its marks, so its centre is a mean and needn't be a level. Weight in a distant band can pull a mark far out, and the centre too.", "Densities of states are of both spins, and are converged to about 5%, except beside narrow peaks and in dips. Those at the Fermi level are averaged over about 0.1 eV, so beside a steep edge they take in its tail.", "The rest of the states lies in shells that aren't named, such as most elements' outer s, or in no orbital, as between the atoms. Most metals' empty p shells aren't projected on, so their neighbours' counts and shares take in part of that weight."], "caution": "The crystal's structure or ground state is in some doubt; see the notes after the results.", "values": {"filled_shells": {"Ni 3d": {"electrons_per_atom": 9.0, "centre_eV": -2.01, "lower_mark_eV": -3.3, "upper_mark_eV": -1.1}, "Al 3p": {"electrons_per_atom": 2.9, "centre_eV": -3.57, "lower_mark_eV": -6.4, "upper_mark_eV": -1.0}}, "states_at_the_fermi_level_per_eV_per_atom": 0.54, "mean_states_per_eV_per_atom_in_ranges_from_the_fermi_level": {"−1.5 to 0 eV": 0.79, "−0.3 to 0 eV": 0.73, "0 to 0.3 eV": 0.46, "0 to 1.5 eV": 0.33}, "shares_at_the_fermi_level_percent": {"Ni 3d": 62, "Al 3p": 21, "the rest": 17}, "states_at_the_fermi_level_per_eV_per_atom_of_its_element": {"Ni 3d": 0.67, "Al 3p": 0.45}}, "structure": {"cell": {"a": 5.855}, "sites": [["Mg", "4a", 0, 0, 0], ["Ni", "8c", 0.25, 0.25, 0.25], ["Al", "4b", 0.5, 0.5, 0.5]], "relaxed_in": "r²SCAN", "starting_structure": "a calculated one from the Alexandria database"}, "ground_state": {"method": "r²SCAN", "program": "our DFT code", "energy_above_hull_meV_per_atom": 33, "magnetic_order": "none"}, "notes_on_the_results": {"notes": ["Within 1.5 eV of the Fermi level the density of states, per eV and atom and averaged over about 0.1 eV, is highest (3.20) at the lower end of that range. Within 1.5 eV of the Fermi level it is lowest (0.21) at −0.60 eV.", "The remaining notes are on the crystal's structure and ground state.", "Another structure of this formula, one from Alexandria in space group P4/mmm, lies 18 meV per atom below the crystal."]}, "run_times": {"this_property": ["Our DFT code, r²SCAN single point with density of states (4 atoms, 11×11×11 k-mesh, 19×19×19 k-mesh for the density of states): 11 s on 4 vCPUs (Intel Xeon)."]}}